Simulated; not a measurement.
{"formula": "Eu6SeO12", "space_group": "R-3", "property": "relaxed structure and formation energy", "method": {"name": "r²SCAN", "program": "dft", "known_error": "On oxides and halides in our tests, it missed measured formation enthalpies by 0.07 eV per atom and volumes by 1% on average. Its competing phases and elements may have used any of our builds. Put on one zero, their energies agreed within 0.13 meV per atom in nine of ten, but about one magnetic run in fifty ended in another state."}, "notes": ["A learned potential took the relaxation's first steps, and DFT finished it. No distortion of lower symmetry was looked for, except any that an order of spins or orbitals brings, so the crystal may be unstable against one.", "The hull is built from a list of measured and predicted phases of these elements, in the same method. Most of those were relaxed by a learned potential and then loosely by DFT, which in a few left the potential's cell as it was.", "A label such as O1 counts that element's sites, in the structure's order.", "Our list of phases has no other structure of this formula, so none was compared.", "r²SCAN puts Eu's filled 4f levels too high, which narrows the gap of a compound of divalent Eu or closes it, and its volume can be 5% too small. It also binds trivalent Eu too weakly, by about 0.6 eV for each Eu atom beyond its usual error, in our test against measurement.", "Beside the open 4f shell of trivalent Ce, Eu or Yb, the gap in r²SCAN usually opens at the 4f levels, and was 4 to 8 times too narrow in our tests on five oxides.", "r²SCAN can choose the wrong magnetic order, or give one to a crystal that really has none."], "caution": "Some of these results are doubtful; see the notes after them.", "values": {"formation_energy_eV_per_atom": -2.684, "energy_above_hull_meV_per_atom": 1, "cohesive_energy_eV_per_atom": 5.3, "band_gap_eV": 0.25, "gap_is_direct": true, "least_direct_gap_eV": 0.25, "density_g_per_cm3": 7.39, "volume_Å3_per_atom": 13.98, "magnetic_order": "ferromagnetic", "kind_of_order_is_decided_in_this_method": true, "net_moment_μB_per_formula_unit": 36.0, "dimensions_of_bonding": 3, "is_polar": false, "nearest_neighbours_Å": {"Se–O": 1.84, "Eu–O": 2.2}, "neighbours": {"Eu": "7 O at 2.20 to 2.60 Å", "Se": "6 O at 1.84 Å [SeO₆ octahedron, angles 87 to 93°]", "O1": "4 Eu at 2.20 to 2.37 Å", "O2": "1 Se at 1.84 Å and 3 Eu (1 at 2.45, 1 at 2.55 and 1 at 2.60 Å)"}, "shortest_distances_of_other_pairs_Å": {"Eu–Eu": 3.58}, "lowest_mixture_of_other_formulas": [{"formula": "Eu2O3", "space_group": "Ia-3", "share_of_atoms": 0.526, "formation_energy_eV_per_atom": -3.137}, {"formula": "Eu2O2(SeO4)", "space_group": "I4_1/acd", "share_of_atoms": 0.474, "formation_energy_eV_per_atom": -2.182, "structure_is_by_analogy": true}], "energy_above_that_mixture_meV_per_atom": 1}, "structure": {"cell": {"a": 9.831, "c": 9.522}, "sites": [["Eu", "18f", 0.0488, 0.2573, 0.6515], ["Se", "3a", 0, 0, 0], ["O", "18f", 0.0338, 0.2282, 0.404], ["O", "18f", 0.0448, 0.1745, 0.8946]], "relaxed_in": "r²SCAN", "before_relaxation": {"source": "a guess, made by putting other elements into another crystal's structure, and relaxing or resizing it with learned potentials", "space_group": "R-3", "cell": {"a": 9.839, "c": 9.501}, "sites": [["Eu", "18f", 0.0485, 0.2561, 0.6519], ["Se", "3a", 0, 0, 0], ["O", "18f", 0.0349, 0.2283, 0.4039], ["O", "18f", 0.0427, 0.1739, 0.8946]]}}, "notes_on_the_results": {"notes": ["Through its 7 O, Eu shares edges with 8 Eu and 1 Se, and corners with 2 Eu and 1 Se. Through its 6 O, Se shares edges with 6 Eu, and corners with 6 Eu.", "The formation energy is relative to distorted bcc Eu (antiferromagnetic in r²SCAN), trigonal Se and O₂ molecules.", "The relaxed crystal is itself among the listed phases, one built by analogy with a form of Y₆TeO₁₂.", "Its Eu has a moment of about 6 μB, which marks it as trivalent, or nearly so. The real trivalent ion has no moment in its ground state, since its orbital moment, which is left out here, cancels its spin. r²SCAN also puts its one empty majority-spin 4f level at or just above the Fermi level, which closes any real gap or makes it far too narrow.", "The band gap is direct, at Γ. Both edges of the gap belong to the majority spin."]}, "run_times": {"relaxation_and_ground_state": ["The learned potential PET-OMat, first guess at the structure, which DFT may not use (19 atoms): 7 s on 4 vCPUs (AMD EPYC).", "r²SCAN single point, 4 runs (19 atoms, spin-polarised): from 25 s (54 k-points, light settings) to 36 s (54 k-points) on 4 vCPUs (Intel Xeon), summing to 2.0 min.", "r²SCAN single point, 12 runs (spin-polarised): from 6 s (38 atoms, 3×3×3 k-mesh, light settings) to 78 s (76 atoms, 48 k-points) on 16 vCPUs, summing to 5.6 min.", "r²SCAN relaxation (19 atoms, 81 k-points, spin-polarised, 6 steps): 22 s on 16 vCPUs (Intel Xeon).", "r²SCAN single point with band energies, 2 runs (19 atoms, 192 k-points, spin-polarised): 24 s (bands at 90 k-points) and 30 s (bands at 11 k-points) on 16 vCPUs.", "Together these used 2.0 vCPU-hours."]}}